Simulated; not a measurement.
{"formula": "SmFeO3", "space_group": "Pnma", "property": "a lanthanide's 4f levels, the gap with them, and whether a valence holds", "method": {"name": "r²SCAN+U on the 4f shell, starting from the crystal as relaxed in r²SCAN+U (U = 2.5 eV on Fe)", "program": "our DFT code", "settings": {"U": 5, "valence": 3}, "run_in": "r²SCAN+U, with Sm³⁺ and U = 5 eV", "in_general": "The crystal is recalculated, unmoved, with U on the 4f electrons, their spins usually parallel, without spin–orbit coupling or multiplets. Gaps are mostly too narrow: at U = 5 eV, EuO gets 0.3 eV in its measured cell, against 0.9 measured (Steeneken, arXiv:1203.6771), and less if relaxed without U. Trivalent ions' 4f levels lie too low against anions' states (empty ones by 1.5–2.5 eV in four oxides), widening Ce³⁺'s gaps. Our DFT code or VASP gives the states and their weights on the 4f shell, and our own scripts steer the shell to its valence and read the levels from those weights.", "caveats": ["This method tends to put a trivalent ion's 4f levels too low against an anion's states. At U = 5 eV, measured gaps put that error at 1.5 to 2.5 eV for the empty levels of four oxides. Filled levels seem at least as far off, and the error may be different beside other anions.", "The U of 5 eV was chosen here among published values, partly by the measured gaps of the lanthanides' sesquioxides, which may have included this crystal.", "Our PAW files hold the 4f electrons of Sm in the core, as those of a trivalent ion, so its 4f moments and levels are left out unless a method treats that shell by name."]}, "values": {"band_gap_with_the_4f_electrons_by_r²SCAN+U_in_eV": 2.54, "position_of_the_highest_filled_4f_level_by_r²SCAN+U_in_eV": -3.5, "position_of_the_lowest_empty_4f_level_by_r²SCAN+U_in_eV": 2.7, "whether_the_4f_shell_keeps_its_valence_in_r²SCAN+U": true}, "structure": {"cell": {"a": 5.626, "b": 7.716, "c": 5.384}, "sites": [["Sm", "4c", 0.061, 0.25, 0.5157], ["Fe", "4a", 0, 0, 0], ["O", "4c", 0.4697, 0.25, 0.4024], ["O", "8d", 0.2012, 0.5512, 0.3]], "relaxed_in": "r²SCAN+U (U = 2.5 eV on Fe)", "starting_structure": "a measured one from the Crystallography Open Database"}, "notes_on_the_results": {"notes": ["4f levels: our DFT code calculated the crystal again in r²SCAN+U, with U − J = 5 eV on Sm's 4f electrons, which are in the valence, without spin–orbit coupling and without moving an atom. It started Sm as Sm³⁺, 4f⁵, with all 4f spins parallel. Its U acts on the neutral atom's orbitals, made orthogonal to their neighbours'.", "The ground state's U of 2.5 eV on Fe is kept.", "The shell keeps that count. Its empty orbitals take 0.12 electrons more, by mixing with the neighbours' states.", "The highest filled 4f level is centred 3.5 eV below the top of the filled states that are less than half 4f, and the lowest empty one 2.7 eV above that top. This method tends to put a trivalent ion's 4f levels too low against an anion's states. At U = 5 eV, measured gaps put that error at 1.5 to 2.5 eV for the empty levels of four oxides. Filled levels seem at least as far off, and the error may be different beside other anions.", "Band gap with the 4f electrons: 2.54 eV, from states that are 0% 4f to states that are 47% 4f.", "The spin moment on Sm, by Hirshfeld's partition, is 5.03 μB, and the net spin moment 5.00 μB per formula unit. By Hund's rules the free ion has an orbital moment too, which is left out here, and which opposes the spin, for J = 5/2 and gJ = 0.71 μB.", "Which orbitals start filled was chosen by a search in PBEsol+U, which doesn't prove that no filling is lower.", "That search and a first r²SCAN+U run were in our DFT code. The final run began from the first one's filling, and was free to descend from it to a nearby lower state.", "Our comparisons with measurement were made on an earlier build, with other PAW data, and haven't been repeated on this one."]}, "run_times": {"this_calculation": ["Our DFT code, r²SCAN+U ground state and band edges, after a search of 4f occupations in PBEsol+U (20 atoms, 36 k-points, spin-polarised): 3.1 min on 16 vCPUs (AMD EPYC).", "Our DFT code, r²SCAN+U ground state and band edges, from the first run's 4f occupations (20 atoms, 36 k-points, spin-polarised): 74 s on 16 vCPUs (Intel Xeon).", "Together these used 70 vCPU-minutes."]}}